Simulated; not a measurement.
{"formula": "TaNi6Ga", "space_group": "P-6m2", "property": "optical response and colour of a metal", "method": {"name": "r²SCAN", "program": "dft", "known_error": "In our tests on 21 metals, its reflectance near 633 nm missed the measured one by 4 percentage points in the median, but by 19 to 28 in copper, TiN and AuAl₂, and in an earlier test by 38 in VN."}, "notes": ["The spectrum is that of independent particles, without local fields or spin–orbit coupling. The free electrons' damping isn't calculated, but taken as 0.1 eV. The transitions between bands are smeared by 0.1 eV, and their lifetimes, which would smooth peaks and dips, are left out.", "A reflectance is a flat surface's at normal incidence, and the colour is that of its mirror reflection in daylight. They and ε are means over polarisations. The film is free-standing and has that mean ε, and the sunlight is AM1.5G. The sphere is far smaller than the wavelength, and a value for a range is a mean over photon energy.", "The lowest plasmon is taken as the first energy at which ε₁ rises through zero with an ε₂ under 2, or under 5 if that zero is sharp. The strongest peak of energy loss can lie far higher. Over 8 eV ε₁ often grazes zero, so the plasmon can be many eV wide, and another zero could have counted. Its energy hasn't been tested against measurement."], "caution": "The crystal's structure or ground state is in some doubt; see the notes after the results.", "structure": {"cell": {"a": 5.08, "c": 4.128}, "sites": [["Ta", "1a", 0, 0, 0], ["Ni", "3j", 0.5023, 0.4977, 0], ["Ni", "3k", 0.8279, 0.1721, 0.5], ["Ga", "1d", "1/3", "2/3", 0.5]], "relaxed_in": "r²SCAN", "starting_structure": "a calculated one from the Alexandria database"}, "values": {"unscreened_plasma_energy_of_free_electrons_eV": 2.51, "least_unscreened_plasma_energy_over_polarisations_eV": 1.93, "polarisation_of_plasmon_and_onset": "along c", "lowest_plasmon_eV": 16.68, "interband_onset_eV": null, "reflectance_percent": {"450 nm": 57, "550 nm": 58, "633 nm": 62, "650 nm": 62}, "permittivity_at_633_nm": {"ε1": 0.32, "ε2": 33}, "interband_ε2": {"0.5 eV": 53, "0.75 eV": 61, "1 eV": 59, "1.25 eV": 38, "1.5 eV": 33, "2 eV": 32, "3 eV": 19, "5 eV": 9.6}, "colour_CIELAB": {"L*": 81, "a*": 2, "b*": 1, "C*": 2}, "sunlight_absorbed_by_an_opaque_piece_percent": 39, "daylight_through_a_10_nm_film_percent": 15, "width_of_hyperbolic_range_eV": 0.0, "absorption_of_a_small_sphere_in_water_um2_per_um3": {"400 to 700 nm": 11, "700 to 1350 nm": 3.4}, "mean_interband_ε2_from_800_to_2500_nm": 50}, "ground_state": {"method": "r²SCAN", "program": "dft", "energy_above_hull_meV_per_atom": 79, "magnetic_order": "none"}, "notes_on_the_results": {"notes": ["The free electrons' plasma energy is 2.51 eV (1.9 across c and 3.4 along c). The plasmon is given for light polarised along c, where the crystal conducts best. That polarisation's ε₁ first rises through zero at 0.35 eV, but with an ε₂ of 70 that is too damped to count as a plasmon. The lowest zero that is sharp, or has little loss, is the plasmon at 16.68 eV.", "Up to 8 eV, the mean ε₂ of the transitions between bands has a local peak of 61 at 0.8 eV. For light polarised along c, the ε₂ of the transitions between bands is already over 1 at 0.3 eV, the lowest energy that is looked at, so no onset is given. A clear window, in which it stays under 1 just above the plasmon, is looked for only where the plasmon lies under 5 eV.", "At 633 nm, by axis, ε is 4.3 + 38i across c and −7.7 + 23i along c.", "The absorption of a small sphere of it in water has no strong, clear peak between 0.5 and 5 eV, but rises to 54 μm² per μm³ by 5 eV. The sphere's plasmon needs ε₁ near −3.5 and a small ε₂.", "From 2.37 eV to 3.17 eV, ε₁ is negative for one polarisation and positive for another, and that is the widest of several such stretches. But to count as hyperbolic it has to be larger in size than ε₂ in both, and no such range is 0.05 eV wide. Within that stretch it comes nearest at 2.76 eV, where ε is −7.4 + 22i across c and 4.9 + 17i along c.", "The remaining notes are on the crystal's structure and ground state.", "The crystal lies 79 meV per atom above another structure of this formula, one from the Materials Project in space group P4/mmm."]}, "run_times": {"this_property": ["r²SCAN single point with independent-particle optics (8 atoms, 891 k-points, 135 bands, k·p interpolation between the k-points): 2.7 min on 4 vCPUs (Intel Xeon)."]}}